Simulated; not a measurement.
{"formula": "HfW2O8", "space_group": "P2_13", "property": "refractive index and optical absorption", "method": {"name": "r²SCAN by independent particles, moved to HSE06's gap, without excitons, local fields, phonons or spin–orbit coupling", "program": "dft", "known_error": "In our tests on 54 crystals with direct gaps over 1.2 eV, it missed the refractive index measured below the gap by 3% on average, while Abbe numbers were about a quarter too high, and absorption near the edge was often only half the measured."}, "notes": ["If p, d or f levels of W form a band edge, spin–orbit coupling mixes them, which can brighten a weak or forbidden transition, though not one that parity forbids.", "The onsets share the error of HSE06's gap. In our tests on 35 oxides of early transition metals to which it gave over 4 eV, HSE06's gap was always wider than the measured one, mostly an edge of absorption, by 1.0 eV on average.", "Coordinates of k are in the reciprocal axes of the conventional cell.", "The remaining notes are on the crystal's structure and ground state.", "In a wide-gap oxide of Ti, V, Nb, Ta, Mo or W, the gap in r²SCAN is typically 0 to 15% below the measured edge of absorption, by our tests."], "values": {"refractive_index_at_long_wavelengths": 1.85, "electronic_permittivity": 3.44, "refractive_index_at_589_nm": 1.89, "abbe_number": 32, "onset_of_direct_absorption_at_1_per_μm_eV": 5.53, "onset_above_band_gap_eV": 0.07, "onset_of_direct_absorption_at_10_per_μm_eV": 5.55, "direct_absorption_at_589_nm_per_μm": 0, "efficiency_of_an_ideal_solar_cell_0.5_μm_thick_by_direct_absorption_percent": 0.0}, "structure": {"cell": {"a": 9.171}, "sites": [["Hf", "4a", 0.2515, 0.2515, 0.2515], ["W", "4a", 0.5913, 0.5913, 0.5913], ["W", "4a", 0.8509, 0.8509, 0.8509], ["O", "4a", 0.4834, 0.4834, 0.4834], ["O", "4a", 0.7418, 0.7418, 0.7418], ["O", "12b", 0.038, 0.8069, 0.8178], ["O", "12b", 0.0446, 0.3028, 0.188]], "relaxed_in": "r²SCAN", "starting_structure": "a calculated one from the Materials Project"}, "ground_state": {"method": "r²SCAN", "program": "dft", "energy_above_hull_meV_per_atom": 40, "magnetic_order": "none"}, "notes_on_the_results": {"notes": ["Every transition is moved up by 1.06 eV, which makes the least direct gap 5.53 eV, as in HSE06. The band gap in HSE06 is 5.46 eV, and without phonons nothing is absorbed between the two.", "The transition across r²SCAN's least direct gap, at a point near k = (0.45, 0, 0), is weak: its Kane energy 2|p|²/m is 0.24 eV, as a mean over polarisations. Several states lie at each end, and the Kane energy is summed over those at one end. The first transition at that point whose mean Kane energy is 1 eV or more lies 0.67 eV higher. But absorption is strong just above that gap, so the transition across the least direct gap doesn't describe the edge.", "Up to 13 eV, the mean ε₂, smoothed, has peaks of 5.8 at 6.9 eV, 4.1 at 8.3 eV and 3.6 at 11.2 eV.", "Spin–orbit coupling, which is left out, narrows the band gap by 0.06 eV, but hardly changes the least direct one."]}, "run_times": {"this_property": ["HSE06 single point with band energies (44 atoms, 2×2×2 k-mesh, bands at 1 k-point): 28 s on 16 vCPUs (AMD EPYC).", "r²SCAN single point with independent-particle optics (44 atoms, 3×3×3 k-mesh, 213 empty bands): 7.3 min on 16 vCPUs (AMD EPYC).", "r²SCAN single point with independent-particle optics (44 atoms, 3×3×3 k-mesh, 1 k-point for the optics, 143 empty bands): 3.6 min on 4 vCPUs (Intel Xeon).", "Together these used 2.3 vCPU-hours."]}}